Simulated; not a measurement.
{"formula": "KFe2As2", "space_group": "I4/mmm", "property": "Bader charges", "method": {"name": "r²SCAN, with Bader's analysis of the density", "program": "our DFT code", "known_error": "In our tests on over 100 crystals, our DFT code's and VASP's mean charges of an element differed by 0.01 e in the median, and by about 0.3 e at most, in perchlorates, where our DFT code's match a calculation with all the electrons."}, "notes": ["Sites are numbered by element in the order of the structure's list, and are given only where an element's atoms differ by 0.05 e or more.", "A range is over the atoms of one site, which the magnetic order or its distortion makes unlike.", "A Bader charge is not an oxidation state: in a salt it's usually smaller, and in an alloy it also counts how the atoms share the space.", "Our own script averages the atoms' charges, and gives any maximum of the density on a bond between two like atoms of a non-metal or metalloid to those atoms.", "The remaining notes are on the crystal's structure and ground state.", "In square sheets of Fe in tetrahedra, r²SCAN gives moments that are too large, and often a gap. Real crystals with such sheets are mostly metals, with smaller moments or, as in FeSe and LiFeAs, no magnetic order.", "r²SCAN can choose the wrong magnetic order, or give one to a crystal that really has none."], "caution": "The crystal's structure or ground state is in some doubt; see the notes after the results.", "structure": {"cell": {"a": 3.928, "c": 14.02}, "sites": [["K", "2a", 0, 0, 0], ["Fe", "4d", 0, 0.5, 0.25], ["As", "4e", 0, 0, 0.3516]], "relaxed_in": "r²SCAN", "starting_structure": "a calculated one from the Materials Project"}, "values": {"mean_charges_e": {"K": 0.8, "Fe": 0.57, "As": -0.97}, "charges_of_unlike_sites_e": {"As": {"from": -1.0, "to": -0.94}}, "mean_basin_volumes_Å3": {"K": 21.0, "Fe": 13.3, "As": 30.2}}, "ground_state": {"method": "r²SCAN", "program": "our DFT code", "energy_above_hull_meV_per_atom": 0, "magnetic_order": "antiferromagnetic"}, "notes_on_the_results": {"notes": ["The remaining notes are on the crystal's structure and ground state.", "In its magnetic order, a distortion strains the crystal by up to 1.7% and shifts atoms by up to 0.06 Å, which is averaged out in the structure that is given."]}, "run_times": {"this_property": ["Our DFT code, r²SCAN single point with Bader charges (20 atoms, 120 k-points, spin-polarised): 30 s on 16 vCPUs (AMD EPYC)."]}}